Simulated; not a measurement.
{"material": "amorphous Ti₃₇Si₃₃Nb₃₀ oxide", "nominal_atomic_percent": {"Nb": 9.52, "O": 68.25, "Si": 10.48, "Ti": 11.75}, "how_its_cells_were_made": "The learned potential PET-MAD-S 1.6 cooled 6 melts of about 102 atoms (starting temperature 3900 to 4200 K) at 86 to 92 K/ps, with its pressure corrected to DFT's, to 45% of their starting temperature, and then to 300 K in a few ps. VASP, in r²SCAN+rVV10 without spin, then relaxed each glass's atoms and volume at 0 K. Springs kept the hot anions from pairing. So fast a quench leaves more disorder than a real glass has, and the composition may really crystallise or unmix.", "cell": "Number 6 of 6. One cell's values scatter about the glass's.", "atoms_in_the_cell": {"Nb": 8, "O": 66, "Si": 11, "Ti": 12}, "structure": {"method": "A learned potential's quench, last relaxed in r²SCAN+rVV10 by our DFT code.", "cubic_cell_side_angstrom": 10.742, "positions_angstrom": {"Nb": [[9.1, 0.2, 4.06], [2.51, 4.51, 10.39], [10.22, 2.39, 1.18], [2.16, 0.82, 9.82], [4.02, 5.39, 7.1], [0.66, 8.54, 2.74], [7.22, 3.91, 2.4], [0.2, 6.05, 5.56]], "O": [[9.83, 8.5, 1.48], [0.69, 4.47, 6.36], [2.78, 6.46, 6.3], [2.4, 9.38, 6.58], [7.48, 3.37, 8.64], [7.64, 1.46, 4.22], [3.65, 6.75, 3.64], [1.34, 9.84, 1.6], [9.73, 1.07, 2.5], [4.77, 6.74, 10.6], [7.58, 10.19, 1.37], [9.2, 3.77, 2.34], [0.75, 1.31, 0.22], [7.15, 6.05, 9.33], [8.43, 7.07, 3.15], [0.9, 6.78, 2.07], [5.18, 6.67, 7.89], [1.12, 10.4, 8.88], [9.03, 3.22, 6.44], [7.22, 4.7, 0.8], [2.74, 2.66, 10.0], [5.44, 10.12, 7.52], [9.11, 6.38, 5.68], [6.72, 2.22, 1.75], [0.93, 2.6, 4.38], [7.99, 10.05, 6.02], [10.17, 7.66, 9.65], [10.74, 5.23, 3.92], [3.31, 10.39, 10.7], [5.58, 2.83, 4.21], [6.82, 7.37, 5.23], [9.56, 5.18, 8.71], [10.14, 9.35, 3.88], [5.89, 7.6, 2.22], [3.2, 3.68, 3.97], [2.73, 1.24, 2.87], [3.61, 5.02, 9.02], [8.72, 1.08, 7.87], [4.56, 8.8, 5.46], [5.4, 0.31, 5.12], [9.55, 5.89, 0.65], [3.01, 1.43, 5.51], [7.52, 4.87, 4.14], [1.12, 2.1, 7.32], [0.81, 3.85, 1.25], [9.14, 2.91, 10.59], [10.06, 0.95, 5.39], [5.62, 8.6, 9.54], [10.19, 9.49, 7.28], [2.56, 9.27, 3.67], [7.78, 7.79, 0.33], [3.34, 0.92, 7.94], [2.45, 8.17, 9.19], [1.1, 5.58, 9.76], [1.11, 7.54, 4.66], [7.81, 9.53, 8.56], [3.28, 5.15, 1.16], [5.31, 4.86, 2.76], [4.98, 5.04, 5.49], [4.9, 10.51, 1.97], [0.5, 6.99, 7.51], [7.37, 9.53, 3.71], [3.33, 8.12, 1.38], [3.41, 3.52, 7.01], [6.6, 2.12, 6.59], [6.07, 0.42, 9.94]], "Si": [[6.3, 1.67, 5.07], [6.3, 9.97, 8.91], [7.97, 2.46, 7.4], [2.46, 2.24, 4.1], [2.71, 2.11, 7.02], [5.82, 6.92, 9.38], [10.69, 6.3, 8.89], [8.78, 10.24, 7.44], [7.93, 6.38, 4.53], [9.36, 7.49, 0.31], [4.72, 4.2, 4.12]], "Ti": [[10.62, 5.24, 2.07], [1.13, 8.91, 7.81], [3.01, 7.84, 4.88], [7.52, 8.35, 2.08], [8.19, 4.58, 9.78], [10.74, 2.72, 6.0], [6.52, 9.15, 5.22], [6.28, 0.54, 1.07], [4.05, 10.41, 6.39], [3.69, 8.44, 10.38], [4.4, 6.57, 1.93], [3.08, 10.28, 2.21]]}}, "density": {"method": "The volume that VASP's r²SCAN+rVV10 gave after the learned potential's quench.", "known_error": "It was 4% from the measured density (root mean square) in 45 oxide glasses and dense films.", "g_per_cm3": 3.59}, "thermal_conductivity": {"method": "Calculated by the harmonic theory of Allen and Feldman, in r²SCAN+rVV10 without spin, by our plane-wave PAW DFT code. That relaxed the cell's atoms again at its volume, to 0.003 eV/Å, and found its force constants by perturbation theory, at 500 eV and Γ. They were interpolated to 4×4×4 wavevectors, with the long-ranged forces of the Born charges. A mode's diffusivity sums its couplings to the others by the heat flux, and we gave that sum's delta function a Gaussian's standard deviation of 1.3 meV, which is four spacings of the lower half of the modes. The modes have Bose–Einstein statistics, and the structure is frozen at every temperature. Anharmonicity, the long free paths of sound waves, any electrons' heat and a film's interfaces are left out.", "known_error": "It usually reads low, and it failed its check on films. For about 55 bulk oxide glasses at room temperature, it gave a median 0.8 of the measured value, and 0.65 to 1.1 for eight in ten. About a quarter of those were measured as diffusivities, which we multiplied by our own heat capacities. For 19 oxide and nitride films the median was 0.8 too, but that range was 0.5 to 1.6, and it predicted the changes between one laboratory's films no better than assuming none. In–Zn and In–Ga–Zn oxides read 0.45 to 0.75, and no oxide of Hf or Zr could be checked. Other temperatures are nearly unchecked, and the cold values can be much lower still, as Si₃N₄'s was at 100 K.", "at_300_k_w_per_m_k": 0.952, "along_x_y_and_z_at_300_k_w_per_m_k": [0.952, 0.997, 0.907], "by_temperature_w_per_m_k": {"100 K": 0.458, "150 K": 0.647, "200 K": 0.781, "250 K": 0.879, "300 K": 0.952, "400 K": 1.05, "500 K": 1.11, "600 K": 1.15}}, "dielectric_response": {"method": "Perturbation theory in r²SCAN+rVV10 by our DFT code, on a shifted 2×2×2 mesh, with the ions' part from the harmonic modes at Γ. One soft mode can dominate that part in a cell.", "known_error": "These weren't themselves checked against measurements. In 356 oxide cells both constants were a median 2% above those of a method in VASP, whose static constant erred by about 25% against measured oxides. That one was 1.6 to 1.8 times too high for five of nine films with much La or Zr, and only 0.4 to 0.6 of the four highest measured constants, those of Nb₂O₅, SrTa₂O₆, LaLuO₃ and a bismuth borate.", "electronic_dielectric_constant": 4.06, "static_dielectric_constant": 17.9, "mean_born_charges_e": {"Nb": 6.01, "O": -2.28, "Si": 3.85, "Ti": 5.01}}, "run_times": ["r²SCAN+rVV10 relaxation, perturbation theory with a field and Allen–Feldman sums in our DFT code (97 atoms): 413 s on 16 vCPUs (AMD EPYC)."]}